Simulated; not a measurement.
{"formula": "MoO2Br2", "space_group": "Cc", "property": "spin–orbit splittings at the band edges", "method": {"name": "r²SCAN with spin–orbit coupling", "program": "dft", "known_error": "In our tests on 11 semiconductors with no atom heavier than tellurium, r²SCAN's split-off energies were typically 5% under the measured ones (in Carrier and Wei, arXiv:cond-mat/0403409), while its gaps are usually too narrow, and its spin splittings have had only one test against measurement (Sakano et al., arXiv:1205.3005)."}, "notes": ["The bands, and so the gap, were made self-consistent with spin–orbit coupling, with no atom moved.", "Coordinates of k are in the reciprocal axes of the conventional cell.", "The remaining notes are on the crystal's structure and ground state.", "The gap in r²SCAN+rVV10 is typically 20 to 30% too narrow, by our tests."], "structure": {"cell": {"a": 15.43, "b": 3.91, "c": 7.65, "beta": 104.21}, "sites": [["Mo", "4a", 0, 0.0686, 0], ["O", "4a", 0, 0.0111, 0.7742], ["O", "4a", 0, 0.4927, 0.5197], ["Br", "4a", 0.1611, 0.0198, 0.6227], ["Br", "4a", 0.3389, 0.4805, 0.9632]], "relaxed_in": "r²SCAN+rVV10", "starting_structure": "a calculated one from the Materials Project"}, "values": {"r²SCAN_gap_without_the_coupling_eV": 1.52, "r²SCAN_gap_with_the_coupling_eV": 1.39, "valence_top_at": "near k = (0, 0.04, 0)", "conduction_bottom_at": "near k = (0.96, 0.04, 0)", "valence_spin_splitting_meV": 34, "valence_spin_splitting_coefficient_α_eV_Å": 0.26, "conduction_spin_splitting_meV": 31, "conduction_spin_splitting_coefficient_α_eV_Å": 0.24}, "ground_state": {"method": "r²SCAN+rVV10", "program": "dft", "energy_above_hull_meV_per_atom": 0, "magnetic_order": "none"}, "notes_on_the_results": {"notes": ["Without the coupling, neither edge is a threefold level that lies clear of the other bands, so no split-off energy is given.", "Spins at the valence edge: the band's two branches lie 34 meV apart. The edge lies 0.067 Å⁻¹ from Γ, where time reversal makes them meet, and 7.8 meV higher than the band there. Near Γ they part by 2αk, with a linear coefficient α of 0.26 eV Å along [0 1 0], 0.10 along [2 0 1], and next to nothing at right angles to both. The spins keep mostly to one axis, roughly along [2 0 1]. Their component along it makes up 98% of their squared length, with each direction of k weighted by its splitting squared. But the spin–orbit field that splits the branches keeps less to one axis than the spins do, since they follow it more fully along some axes than along others. The field's share, which is the largest α² over the sum of α² along α's three principal axes, is 86%, and counts as the overall share. Rashba's pattern makes up 63% of the spins' squared length, with the same weights.", "Spins at the conduction edge: the band's two branches lie 31 meV apart. The edge lies 0.069 Å⁻¹ from the zone-boundary point k = (1, 0, 0), where time reversal makes them meet, and 9.2 meV lower than the band there. Near that point they part by 2αk, with a linear coefficient α of 0.24 eV Å along [0 1 0] and next to nothing across it. The spins keep mostly to one axis, roughly along [2 0 1]. Their component along it makes up 99% of their squared length, with each direction of k weighted by its splitting squared. Rashba's pattern makes up 43% of the spins' squared length, with the same weights."]}, "run_times": {"this_property": ["r²SCAN single point, 2 runs (10 atoms): 7 s (36 k-points) and 16 s (160 k-points) on 4 vCPUs (AMD EPYC).", "r²SCAN single point with band energies (10 atoms, 36 k-points, bands at 109 k-points): 9 s on 16 vCPUs (AMD EPYC).", "r²SCAN single point with band energies (10 atoms, 36 k-points, bands at 32 k-points): 14 s on 4 vCPUs (AMD EPYC).", "r²SCAN+SOC single point with band energies (10 atoms, 36 k-points, with a search for the band edges over many further k-points): 17 s on 16 vCPUs (AMD EPYC).", "Together these used 9.4 vCPU-minutes."]}}